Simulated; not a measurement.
{"material": "amorphous As₁₁Se₆₁Te₂₈", "family": "selector and phase-change alloys", "design": {"base": "Se", "second": "Te", "second_percent": 28, "third": "As", "third_percent": 11, "fourth": null, "fourth_percent": 0}, "nominal_atomic_percent": {"As": 11.0, "Se": 61.0, "Te": 28.0}, "method": "One cell of this glass. A learned potential (a NEP) made a melt of about 99 atoms at 1400 K. The DFT code then cooled it on r²SCAN+rVV10's own forces, from 1200 to 300 K at 14 K/ps under 0.3 GPa, at Γ, with large-core PAW datasets, a cutoff of 300 eV, a smearing of 0.15 eV, steps of 10 fs and a loose convergence of the electrons. It then relaxed the atoms and the volume at 0 K, with its usual datasets. One cell's values scatter about the glass's. The load was chosen to bring six trial glasses near their measured densities when a learned potential cooled them. So fast a quench leaves more disorder than a real glass has, and the composition may really crystallise or unmix. The DFT code calculated the cells in r²SCAN+rVV10 at Γ, without spin. A cell counts as relaxed if no force is over 0.15 eV/Å. A learned potential proposes how the ions follow a strain or a field, and directions in which it slides are pinned. That can leave one cell's modulus a fifth too high. The moduli are Voigt's averages, an upper bound. Neighbours are counted within 0.4 Å of the sum of their covalent radii but not across four-membered rings, and their means are over the atoms. The mean bond length averages each kind of bond's median. The formation energy is from the elements' crystals, in the same build and at the same cutoff but on their own k-meshes, with no correction. The electrons' responses are plain r²SCAN's. ε∞ and the Born charges are by perturbation theory, on a shifted 2×2×2 mesh. The spectrum is the DFT code's, of independent electrons on a 2×2×2 mesh, with the empty bands raised by HSE06's shift. Tauc's line is fitted where α is 100,000 to 400,000 per cm. The index is at 1550 nm, from that spectrum alone. The index leaves out the defects' absorption, below the Tauc gap or under 0.25 eV in r²SCAN. From that cut up to the foot of the range of Tauc's fit, or to 0.2 eV above the cut if that is higher, ε₂ is capped by a curve of Tauc's form, (1 − cut/E)², which is scaled to meet the spectrum there, so that ε₂ falls to zero with no step. That shape is a choice. The cut, and the share of ε₂ that the cap keeps, are the whole glass's. A nearly gapless cell's index can be a fifth from the others'. In plain r²SCAN this cell's gap is 0.86 eV at Γ, but 0.78 eV on the spectrum's mesh, so a gap at Γ overstates its band gap.", "check_against_measurements": "None of these values has been checked against measurements.", "atoms_in_the_cell": {"As": 10, "Se": 60, "Te": 28}, "density_g_per_cm3": 4.782, "youngs_modulus_gpa": null, "mean_coordination": 2.122, "mean_bond_length_angstrom": 2.508, "formation_energy_ev_per_atom": 0.063, "static_dielectric_constant": 16.392, "refractive_index": 3.255, "tauc_gap_ev": 1.035, "bulk_modulus_gpa": null, "shear_modulus_gpa": null, "electronic_dielectric_constant": 10.36, "hse06_gap_between_levels_at_gamma_ev": 1.233, "failures": [], "structure_relaxed_by_dft": {"cubic_cell_side_angstrom": 14.653, "positions_angstrom": {"As": [[9.8, 7.484, 4.788], [12.68, 0.558, 6.932], [11.081, 2.845, 2.674], [3.573, 3.438, 1.644], [11.235, 8.065, 1.632], [12.28, 11.104, 0.28], [7.444, 14.243, 9.583], [9.558, 1.596, 1.14], [1.874, 12.825, 9.335], [4.523, 14.328, 11.587]], "Se": [[10.679, 3.165, 8.313], [14.449, 6.557, 7.619], [1.884, 9.429, 12.899], [10.916, 14.294, 0.782], [14.116, 1.1, 13.023], [3.711, 6.644, 8.238], [5.158, 3.036, 14.499], [4.719, 1.916, 3.183], [4.209, 12.686, 6.024], [13.35, 9.106, 1.089], [12.127, 5.29, 11.156], [0.406, 5.772, 14.266], [2.952, 11.661, 0.443], [8.734, 5.769, 9.877], [2.896, 1.702, 4.611], [7.725, 14.449, 7.231], [6.797, 11.914, 9.869], [7.235, 3.967, 9.72], [12.0, 7.301, 3.784], [14.207, 10.733, 4.263], [11.463, 5.94, 0.523], [2.046, 9.412, 0.614], [5.088, 14.054, 13.961], [0.57, 4.973, 9.104], [8.497, 12.2, 13.434], [6.043, 9.196, 6.519], [5.014, 6.185, 5.054], [9.461, 4.654, 3.055], [14.278, 11.821, 13.804], [0.804, 10.713, 9.765], [4.395, 1.057, 8.648], [3.144, 6.149, 11.565], [3.492, 1.904, 11.832], [14.04, 2.515, 6.39], [10.543, 2.398, 13.709], [1.758, 7.557, 4.731], [0.755, 6.604, 1.753], [7.578, 3.573, 3.96], [14.44, 13.462, 2.116], [10.631, 1.477, 4.567], [9.923, 9.933, 5.242], [11.007, 9.968, 13.206], [5.015, 9.109, 2.58], [13.366, 0.001, 9.135], [11.945, 9.185, 9.649], [2.631, 5.135, 13.619], [6.967, 3.108, 11.877], [2.912, 3.502, 6.247], [5.901, 6.971, 2.995], [7.058, 4.019, 0.835], [2.643, 12.877, 11.636], [14.462, 5.825, 11.154], [14.38, 0.214, 3.964], [14.581, 2.753, 1.677], [2.009, 1.937, 0.669], [7.795, 9.057, 11.904], [14.191, 13.578, 6.002], [7.729, 3.669, 6.288], [10.619, 6.961, 6.984], [5.833, 13.179, 2.869]], "Te": [[8.671, 1.297, 12.41], [10.131, 14.075, 9.641], [13.114, 11.415, 8.561], [12.226, 2.83, 10.322], [2.057, 9.989, 3.988], [3.995, 11.624, 8.279], [12.831, 8.672, 11.899], [11.986, 4.709, 6.736], [9.712, 6.146, 13.31], [2.004, 8.076, 7.324], [7.075, 7.764, 9.874], [13.263, 9.571, 6.23], [9.019, 11.279, 10.999], [1.096, 1.697, 11.073], [1.677, 1.831, 7.69], [6.97, 10.996, 2.671], [6.043, 11.703, 13.826], [13.18, 13.523, 12.274], [0.568, 4.45, 3.34], [10.186, 12.723, 2.76], [8.595, 0.04, 3.845], [5.332, 0.426, 6.435], [4.078, 8.48, 12.059], [10.28, 12.069, 7.686], [7.502, 10.884, 5.608], [7.326, 6.429, 14.595], [7.076, 6.197, 6.539], [2.364, 12.982, 2.488]]}}, "notes_on_the_results": {"why_null": "Values of youngs_modulus_gpa, bulk_modulus_gpa and shear_modulus_gpa that aren't known to be sound are left out."}, "run_times": ["melt and quench on a learned NEP in LAMMPS, and an anneal on PET-MAD-S 1.6, of which only 4 hot melts are used here, 6 runs (96 to 102 atoms): 799 to 2,026 s each on 4 vCPUs (AMD EPYC, Intel Xeon).", "r²SCAN+rVV10 dynamics in the DFT code, for one of a quench's four stages, 16 runs (96 to 102 atoms): 168 to 254 s each on one H100.", "r²SCAN+rVV10 relaxation, 4 runs (96 to 102 atoms): 221 to 1,079 s each on 8 vCPUs (Intel Xeon).", "r²SCAN optical spectrum and HSE06 levels in the DFT code, 4 runs (96 to 102 atoms): 301 to 347 s each on 16 vCPUs (Intel Xeon).", "r²SCAN+rVV10 elastic constants in the DFT code, with the ions' moves proposed by the learned potential PET-MAD-S 1.6, 4 runs (96 to 102 atoms): 276 to 487 s each on 16 vCPUs (AMD EPYC, Intel Xeon).", "r²SCAN response to a field in the DFT code, 4 runs (96 to 102 atoms): 23 to 30 s each on one H100.", "r²SCAN+rVV10 force constants in the DFT code, along moves proposed by the learned potential PET-MAD-S 1.6, 4 runs (96 to 102 atoms): 146 to 221 s each on 16 vCPUs (AMD EPYC)."]}